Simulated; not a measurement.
{"series": "Loss of a proton from Hf(IV) with n × acetate, at a net charge of 0", "what_changes": "the number of ligands, n", "about": "These values are gathered from the members' own records, and the series may have further members that aren't given here. A pair of members is compared in the methods that have both. The methods disagree on it if two put it in opposite orders, each by more than any stated margin, and it's otherwise too close to tell if one is within that margin. Signs are counted likewise. A percentage is null where the mean size is within the margin. Agreement between methods doesn't show that they're right.", "quantities": [{"quantity": "pKa, with 12 outer waters", "methods_and_checks": ["Single points in def2-TZVPD and SMD water, with any CCSD(T) in a local approximation (DLPNO) and near its basis limit, on B3LYP-D4's structures and vibrations of the lowest forms that a learned potential proposed, at 25 °C. Any CCSD(T) has ωB97M-V's outer waters. All methods share their arrangements, which scatter by about 6 kJ/mol a solute, so small differences between members may be chance. Against 183 pKa values of complexes and oxoacids that were measured, or follow from measured constants, ωB97M-V's values with 12 outer waters were 1.6 powers of ten off on average (26% of their mean size), with a mean error of −0.3. The other methods' average misses were: PBE0-D3(BJ) 2.2, r²SCAN-D4 2.6, CCSD(T) 2.1 (on 81). Between like-charged cases that differ only in the ion or the ligand, the 1548 changes were off by 55% of their measured mean size, and 90% of the 1221 of a power of ten or more had the right sign. Within one oxidation state, the 563 changes were off by 80% of their measured mean size, and 85% of the 362 of a power of ten or more had the right sign. The check of ωB97M-V, whose marks were 2 powers of ten, 50% and 85%, was missed. "], "members": [{"member": "n = 1", "note": "[Hf(C₂H₃O₂)(OH)₃(H₂O)₃] ⇌ [Hf(C₂H₃O₂)(OH)₄(H₂O)]⁻ + H₂O + H⁺.", "ωB97M-V": 6.6, "PBE0-D3(BJ)": 3.6, "r²SCAN-D4": 5.3}, {"member": "n = 2", "note": "[Hf(C₂H₃O₂)₂(OH)₂(H₂O)₂] ⇌ [Hf(C₂H₃O₂)₂(OH)₃(H₂O)]⁻ + H⁺.", "ωB97M-V": 5.5, "PBE0-D3(BJ)": 4.5, "r²SCAN-D4": 4.6, "CCSD(T)": 5.9}], "agreement": {"margin": 0.5, "all methods": {"on_each_member's_sign": {"agree": 2, "disagree": 0}, "on_each_pair's_order": {"agree": 0, "disagree": 1}}, "PBE0-D3(BJ) against ωB97M-V": {"on_each_member's_sign": {"agree": 2, "disagree": 0}, "on_each_pair's_order": {"agree": 0, "disagree": 1}, "mean_difference": -2.0, "mean_absolute_difference_as_percent_of_the_mean_size": 33.1, "mean_absolute_difference_in_changes_between_members_as_percent_of_their_mean_size": 181.8}, "r²SCAN-D4 against ωB97M-V": {"on_each_member's_sign": {"agree": 2, "disagree": 0}, "on_each_pair's_order": {"agree": 1, "disagree": 0}, "mean_difference": -1.1, "mean_absolute_difference_as_percent_of_the_mean_size": 18.2, "mean_absolute_difference_in_changes_between_members_as_percent_of_their_mean_size": 36.4}}}, {"quantity": "pKa, with no outer waters", "methods_and_checks": ["Single points in def2-TZVPD and SMD water, with any CCSD(T) in a local approximation (DLPNO) and near its basis limit, on B3LYP-D4's structures and vibrations of the lowest forms that a learned potential proposed, at 25 °C. Each species' form was chosen by ωB97M-V, allowing for outer waters, and so needn't be its lowest without them, or in another method. Against 184 pKa values of complexes and oxoacids that were measured, or follow from measured constants, ωB97M-V's values with no outer waters were 3.7 powers of ten off on average (61% of their mean size), with a mean error of −1.6. The other methods' average misses were: PBE0-D3(BJ) 3.7, r²SCAN-D4 3.6, LC-ωPBE-D3(BJ) 3.8, CCSD(T) 4.3 (on 98). Between like-charged cases that differ only in the ion or the ligand, the 1583 changes were off by 91% of their measured mean size, and 87% of the 1256 of a power of ten or more had the right sign. Within one oxidation state, the 564 changes were off by 118% of their measured mean size, and 85% of the 363 of a power of ten or more had the right sign. The check of ωB97M-V, whose marks were 2 powers of ten, 50% and 85%, was missed. "], "members": [{"member": "n = 1", "note": "[Hf(C₂H₃O₂)(OH)₃(H₂O)₂] ⇌ [Hf(C₂H₃O₂)(OH)₄(H₂O)]⁻ + H⁺.", "ωB97M-V": 6.1, "PBE0-D3(BJ)": 8.9, "r²SCAN-D4": 7.5, "LC-ωPBE-D3(BJ)": 8.8, "CCSD(T)": 8.1}, {"member": "n = 2", "note": "[Hf(C₂H₃O₂)₂(OH)₂(H₂O)₂] ⇌ [Hf(C₂H₃O₂)₂(OH)₃(H₂O)]⁻ + H⁺.", "ωB97M-V": 4.9, "PBE0-D3(BJ)": 7.7, "r²SCAN-D4": 6.3, "LC-ωPBE-D3(BJ)": 7.7, "CCSD(T)": 7.0}], "agreement": {"margin": 0.5, "all methods": {"on_each_member's_sign": {"agree": 2, "disagree": 0}, "on_each_pair's_order": {"agree": 1, "disagree": 0}}, "PBE0-D3(BJ) against ωB97M-V": {"on_each_member's_sign": {"agree": 2, "disagree": 0}, "on_each_pair's_order": {"agree": 1, "disagree": 0}, "mean_difference": 2.8, "mean_absolute_difference_as_percent_of_the_mean_size": 50.9, "mean_absolute_difference_in_changes_between_members_as_percent_of_their_mean_size": 0.0}, "r²SCAN-D4 against ωB97M-V": {"on_each_member's_sign": {"agree": 2, "disagree": 0}, "on_each_pair's_order": {"agree": 1, "disagree": 0}, "mean_difference": 1.4, "mean_absolute_difference_as_percent_of_the_mean_size": 25.5, "mean_absolute_difference_in_changes_between_members_as_percent_of_their_mean_size": 0.0}, "LC-ωPBE-D3(BJ) against ωB97M-V": {"on_each_member's_sign": {"agree": 2, "disagree": 0}, "on_each_pair's_order": {"agree": 1, "disagree": 0}, "mean_difference": 2.75, "mean_absolute_difference_as_percent_of_the_mean_size": 50.0, "mean_absolute_difference_in_changes_between_members_as_percent_of_their_mean_size": 8.3}, "CCSD(T) against ωB97M-V": {"on_each_member's_sign": {"agree": 2, "disagree": 0}, "on_each_pair's_order": {"agree": 1, "disagree": 0}, "mean_difference": 2.05, "mean_absolute_difference_as_percent_of_the_mean_size": 37.3, "mean_absolute_difference_in_changes_between_members_as_percent_of_their_mean_size": 8.3}}}]}